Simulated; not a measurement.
{"formula": "CaMg2In8", "space_group": "C2/m", "property": "Bader charges", "method": {"name": "r²SCAN, with Bader's analysis of the density", "program": "our DFT code", "known_error": "In our tests on over 100 crystals, our DFT code's and VASP's mean charges of an element differed by 0.01 e in the median, and by about 0.3 e at most, in perchlorates, where our DFT code's match a calculation with all the electrons."}, "notes": ["Sites are numbered by element in the order of the structure's list, and are given only where an element's atoms differ by 0.05 e or more.", "A Bader charge is not an oxidation state: in a salt it's usually smaller, and in an alloy it also counts how the atoms share the space.", "Our own script averages the atoms' charges, and gives any maximum of the density on a bond between two like atoms of a non-metal or metalloid to those atoms.", "Electrons between the atoms, as in an electride, count as an atom's unless the density has a maximum there."], "structure": {"cell": {"a": 17.078, "b": 4.563, "c": 7.406, "beta": 107.96}, "sites": [["Ca", "2a", 0, 0, 0], ["Mg", "4i", 0.2707, 0, 0.3584], ["In", "4i", 0.0978, 0, 0.4677], ["In", "4i", 0.1844, 0, 0.9157], ["In", "4i", 0.3549, 0, 0.8036], ["In", "4i", 0.4511, 0, 0.2773]], "relaxed_in": "r²SCAN", "starting_structure": "a calculated one from the Alexandria database"}, "values": {"mean_charges_e": {"Ca": 1.32, "Mg": 1.4, "In": -0.51}, "charges_of_unlike_sites_e": {"In1": -0.48, "In2": -0.48, "In3": -0.77, "In4": -0.32}, "mean_basin_volumes_Å3": {"Ca": 14.9, "Mg": 8.7, "In": 30.3}}, "ground_state": {"method": "r²SCAN", "program": "our DFT code", "energy_above_hull_meV_per_atom": 43, "magnetic_order": "none"}, "run_times": {"this_property": ["Our DFT code, r²SCAN single point with Bader charges (11 atoms, 405 k-points): 18 s on 16 vCPUs (AMD EPYC)."]}}